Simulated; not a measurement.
{"formula": "C27H29NO6S", "space_group": "P1", "property": "orbital make-up of the electronic states", "method": {"name": "r²SCAN+rVV10, with Löwdin's projections of the states", "program": "our DFT code", "known_error": "In our tests on 61 crystals, our DFT code and VASP agreed within 0.05 eV on a centre and 1 point on a share nine times in ten, but another choice of orbitals often changes a share by 10 to 60% of itself, and typically moves a centre by 0.1 eV, or by 0.3 for an early metal's d and 0.7 for a metal's p."}, "notes": ["Our DFT code projects the states on free atoms' orbitals, made orthogonal by Löwdin's method, and our own script averages over energy, so counts and shares are approximate.", "A shell's centre is the mean energy of the middle 80% of its filled states, over all its element's atoms, and its marks are the means around their 10% and 90% points. Its count includes its share of the bonds, so a formally empty shell has one too.", "Energies are from the valence-band top, and states are counted down to −12 eV. A shell may have gaps between its marks, so its centre is a mean and needn't be a level. Weight in a distant band can pull a mark far out, and the centre too.", "The shares of the highest filled and the lowest empty state are means over any states that are degenerate with them. Those within 0.3 eV can differ, since a flatter band nearby can outweigh that state.", "The rest of the states lies in shells that aren't named, such as most elements' outer s, or in no orbital, as between the atoms.", "The remaining notes are on the crystal's structure and ground state.", "In a crystal of molecules, the gap in r²SCAN+rVV10 was typically 35 to 45% narrower than by G₀W₀ in our tests."], "caution": "Some of these results are doubtful; see the notes after them.", "values": {"filled_shells": {"C 2p": {"electrons_per_atom": 2.8, "centre_eV": -4.94, "lower_mark_eV": -9.3, "upper_mark_eV": -1.2}, "H 1s": {"electrons_per_atom": 0.7, "centre_eV": -5.58, "lower_mark_eV": -9.8, "upper_mark_eV": -2.4}, "O 2p": {"electrons_per_atom": 4.5, "centre_eV": -3.79, "lower_mark_eV": -7.8, "upper_mark_eV": -1.2}, "N 2p": {"electrons_per_atom": 3.8, "centre_eV": -3.78, "lower_mark_eV": -8.9, "upper_mark_eV": 0.0}, "S 3p": {"electrons_per_atom": 1.7, "centre_eV": -7.14, "lower_mark_eV": -10.3, "upper_mark_eV": -4.3}}, "shares_within_0.3_eV_of_the_valence_band_top_percent": {"N 2p": 61, "C 2p": 18, "H 1s": 9, "O 2p": 4, "S 3p": 1, "the rest": 8}, "shares_within_0.3_eV_of_the_conduction_band_bottom_percent": {"C 2p": 83, "S 3p": 4, "O 2p": 3, "H 1s": 1, "the rest": 9}, "shares_of_the_highest_filled_state_percent": {"N 2p": 58, "C 2p": 19, "H 1s": 9, "O 2p": 6, "S 3p": 1, "the rest": 8}, "shares_of_the_lowest_empty_state_percent": {"C 2p": 84, "S 3p": 3, "O 2p": 3, "H 1s": 1, "the rest": 9}}, "structure": {"cell": {"a": 5.665, "b": 8.116, "c": 12.896, "alpha": 89.5, "beta": 79.7, "gamma": 80.24}, "sites": [["C", "1a", 0, 0, 0], ["C", "1a", -0.0041, 0.5889, 0.4776], ["C", "1a", 0.0436, 0.8377, 0.9576], ["C", "1a", 0.0564, 0.5486, 0.2612], ["C", "1a", 0.1405, 0.0393, 0.0826], ["C", "1a", 0.1163, 1.0014, 0.6062], ["C", "1a", 0.2019, 0.4278, 0.3271], ["C", "1a", 0.183, 0.0188, 0.4983], ["C", "1a", 0.2476, 0.2545, 0.2768], ["C", "1a", 0.2524, 0.0558, 0.675], ["C", "1a", 0.3123, 0.2601, 0.1536], ["C", "1a", 0.3662, 0.431, 0.1162], ["C", "1a", 0.3854, 0.0928, 0.4604], ["C", "1a", 0.4537, 0.1298, 0.6359], ["C", "1a", 0.4524, 0.6261, 0.7008], ["C", "1a", 0.5208, 0.1503, 0.528], ["C", "1a", 0.5459, 0.5174, 0.7731], ["C", "1a", 0.5981, 0.6536, 0.6056], ["C", "1a", 0.662, 0.6015, 0.0892], ["C", "1a", 0.6854, 0.0736, 0.8947], ["C", "1a", 0.7278, 0.9113, 0.8539], ["C", "1a", 0.7872, 0.4366, 0.7504], ["C", "1a", 0.8229, 0.1183, 0.966], ["C", "1a", 0.838, 0.5712, 0.5824], ["C", "1a", 0.9102, 0.794, 0.8849], ["C", "1a", 0.9325, 0.4635, 0.6552], ["C", "1a", 1.0003, 0.7195, 0.3148], ["H", "1a", -0.0418, 0.272, 0.1344], ["H", "1a", -0.0407, 0.944, 0.6367], ["H", "1a", 0.0767, 0.9759, 0.1557], ["H", "1a", 0.0816, 0.2006, 0.2982], ["H", "1a", 0.0788, 0.975, 0.4445], ["H", "1a", 0.1195, 0.3996, 0.6365], ["H", "1a", 0.1716, 0.7651, 0.3164], ["H", "1a", 0.1695, 0.6284, 0.4859], ["H", "1a", 0.1819, 0.7451, 0.9834], ["H", "1a", 0.1998, 0.0402, 0.7592], ["H", "1a", 0.332, 0.9834, 0.0575], ["H", "1a", 0.2656, 0.6904, 0.7185], ["H", "1a", 0.3736, 0.4703, 0.3332], ["H", "1a", 0.3731, 0.4336, 0.0306], ["H", "1a", 0.4795, 0.1717, 0.1259], ["H", "1a", 0.4306, 0.496, 0.8471], ["H", "1a", 0.5595, 0.1735, 0.6889], ["H", "1a", 0.5265, 0.7385, 0.5492], ["H", "1a", 0.5624, 0.7147, 0.1324], ["H", "1a", 0.6274, 0.6062, 0.0082], ["H", "1a", 0.5424, 0.1661, 0.8721], ["H", "1a", 0.6758, 0.2093, 0.4967], ["H", "1a", 0.6206, 0.8753, 0.7989], ["H", "1a", 0.8558, 0.5929, 0.0877], ["H", "1a", 0.7917, 0.2459, 0.9963], ["H", "1a", 0.8624, 0.3519, 0.8063], ["H", "1a", 0.8835, 0.8079, 0.2741], ["H", "1a", 0.8851, 0.5029, 0.2593], ["H", "1a", 0.9445, 0.6672, 0.8533], ["O", "1a", 0.0532, 0.4269, 0.4286], ["O", "1a", 0.1808, 0.5653, 0.1566], ["O", "1a", 0.4734, 0.9479, 0.2741], ["O", "1a", 0.591, 0.4544, 0.1386], ["O", "1a", 0.7055, 0.1719, 0.3042], ["O", "1a", 0.8685, 0.7069, 0.4187], ["N", "1a", 0.1283, 0.2177, 0.0986], ["S", "1a", 0.4788, 0.1072, 0.3228]], "relaxed_in": "r²SCAN+rVV10", "starting_structure": "a measured one from the Crystallography Open Database"}, "ground_state": {"method": "r²SCAN+rVV10", "program": "our DFT code", "energy_above_hull_meV_per_atom": 219, "magnetic_order": "none"}, "notes_on_the_results": {"notes": ["What a shell has below the lowest energy that is counted, as in the 2s bands of N, O and F, is left out, so its count can be short. That limit may run through a band here, so the marks and centres of S 3p may depend on it.", "The remaining notes are on the crystal's structure and ground state.", "Its volume ends 6% smaller than in the measured structure from which it began. The calculation leaves out thermal and zero-point expansion."]}, "run_times": {"this_property": ["Our DFT code, r²SCAN+rVV10 single point with density of states (64 atoms, 60 k-points, 350-point k-mesh for the density of states): 8.7 min on 16 vCPUs (Intel Xeon)."]}}